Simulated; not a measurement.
{"material": "amorphous SiO₂/largely crystalline HfO₂ with an oxide layer of 50% Ag and 50% Sn", "family": "dipole layers between amorphous silica and largely crystalline hafnia", "design": {"dopant": "Ag", "codopant": "Sn", "share": 50}, "added_cations_1e14_per_cm2": {"Ag": 3.63, "Sn": 3.63}, "method": "Learned potentials made this structure. NEP89 quenched the two films, and PET-MAD relaxed them, and then, with every mass set to 25 u, melted the middle of the stack at 5000 K, held it at 3200 K for 4.5 ps, cooled it to 1400 K in 9 ps and then to 100 K, and relaxed it. r²SCAN at 500 eV (PAW, Γ point, dipole correction) then relaxed it for up to 12 steps, towards 0.12 eV/Å. Atoms tagged 0 stayed where the potentials put them, and those tagged 2 moved as one body. The undoped stacks' and crystalline oxides' values were calculated beforehand in the DFT code, with the same PAW files. A threshold shift is the vacuum step of a blank, which is the same stack with a layer of HfO₂, less this stack's.", "check_against_measurements": "This method missed its check: for six elements, differences between mean shifts were 0.32 V off, where 0.25 was allowed and predicting no change gives 0.44. That supports a large change's direction, and not its size. The other quantities are unchecked. No measured shift was compared for Ag. No measured shift was compared for Sn.", "limits": "There is no silicon channel, gate metal or fixed charge, and the layer was put at the interface by hand. The potentials have no explicit long-range electrostatics. PET-MAD's energies favour large dipoles more than r²SCAN's do, so it probably exaggerates differences between layers. The slab's free faces can set its gap. The melt's height is fixed by an assumed volume for each oxide, which the added thickness mostly repeats.", "note": "This is one small glass. Its step scatters from glass to glass by 0.6 to 1.2 V, depending on the layer, so only the mean of many is a prediction. A state's shares are as the DFT code divides it among the atoms, and another division would give other shares.", "zero_of_the_shifts": "The blank only adds HfO₂ to HfO₂, which should shift nothing, yet its vacuum step lies 0.26 ± 0.05 V from that of the stack with no layer, for an unknown cause. So the zero of these shifts is unsure by about that much, and those from the blank were mostly more negative than the measured ones.", "threshold_shift_of_all_cells_V": {"mean": -0.548, "standard_error": 0.089, "cells": 108, "mean_from_the_stack_with_no_layer": -0.274}, "r2SCAN": {"vacuum_step_hafnia_less_silica_eV": -0.293, "slab_gap_eV": 1.653, "highest_filled_state_shares": {"O": 0.68, "Si": 0.0, "Hf": 0.03, "Ag": 0.26, "Sn": 0.02}, "lowest_empty_state_shares": {"O": 0.48, "Si": 0.0, "Hf": 0.04, "Ag": 0.2, "Sn": 0.28}, "threshold_shift_V": -1.292, "largest_force_left_eV_per_angstrom": 1.257, "dopants": {"Ag": {"effective_coordination_number": 4.03, "oxygen_bond_angstrom": 2.36, "share_of_its_oxygens_on_Si": 0.42, "share_of_its_oxygens_on_Hf": 0.63}, "Sn": {"effective_coordination_number": 4.71, "oxygen_bond_angstrom": 2.021, "share_of_its_oxygens_on_Si": 0.18, "share_of_its_oxygens_on_Hf": 0.76}}, "Si_O_Si_bridges": 44, "oxygens_on_one_Si": 8, "O_O_bonds": 0}, "structure_from_the_learned_potentials": {"cell_angstrom": [10.5, 10.5, 29.0], "elements": "O O Si O O O O Si O O O Si O O O Si O Si Si O O O O O O O Si O Si Si O O O Si O O Si O Si O Si O O O O Si O O Si O Si O O O O Si O O Si O O Si Si O O Si Si O Si Si O O O Hf O Hf O Hf Hf Hf Hf Hf O O O O O Hf O O O O O O O Hf O Hf O Hf O Hf O O Hf O Hf O Hf O O O Hf O O O O Hf O O O O O Hf O Hf Hf O O O Hf O Hf O O O O Hf O Hf O O O O Ag O Sn Ag O O Ag O Sn Sn O O Sn Ag O O O O", "tags": "011101100111100111110100110110010101000001100110000011000111101100001101111222121222221211121211222122211122121111222122121211211211111122222121111111111111111111", "positions_angstrom": [[8.967, 6.445, 8.373], [10.041, 5.921, 15.547], [0.997, 1.98, 11.058], [5.176, 6.74, 9.91], [9.405, 0.626, 8.259], [8.723, 7.555, 13.182], [9.298, 4.938, 10.548], [9.169, 3.607, 6.504], [5.308, 5.463, 5.545], [6.567, 1.09, 10.771], [7.088, 9.425, 12.261], [7.58, 7.874, 12.099], [3.785, 7.716, 11.822], [7.286, 8.563, 8.136], [1.901, 3.538, 7.786], [1.89, 0.282, 13.437], [8.922, 0.154, 10.953], [2.037, 4.307, 9.177], [9.836, 10.416, 9.64], [2.862, 9.39, 9.862], [4.008, 9.13, 7.625], [3.588, 4.776, 9.36], [6.119, 5.39, 7.978], [0.86, 5.498, 9.046], [2.034, 9.45, 12.42], [5.648, 1.149, 14.966], [3.455, 10.267, 8.621], [7.732, 2.62, 15.348], [3.275, 9.202, 11.413], [6.698, 5.622, 6.426], [3.082, 10.198, 5.463], [0.701, 0.67, 10.121], [2.336, 0.606, 7.797], [7.596, 0.405, 11.805], [7.866, 4.524, 6.079], [10.152, 2.713, 11.534], [9.377, 0.523, 6.632], [7.292, 7.122, 6.07], [1.704, 3.716, 6.183], [3.676, 7.601, 5.33], [1.979, 0.696, 6.202], [4.637, 5.116, 11.897], [6.231, 7.033, 12.413], [3.804, 6.419, 7.51], [4.608, 0.813, 9.144], [4.605, 3.63, 12.556], [7.645, 1.28, 13.14], [8.884, 2.026, 6.179], [8.414, 7.812, 9.047], [9.402, 3.874, 8.089], [4.685, 5.792, 8.701], [0.396, 0.261, 6.054], [1.821, 3.14, 10.272], [4.409, 10.362, 11.632], [2.661, 4.949, 5.62], [9.754, 5.168, 8.994], [0.123, 4.007, 5.821], [9.085, 4.278, 13.278], [6.718, 2.087, 14.227], [3.355, 3.725, 13.556], [7.912, 7.564, 10.553], [7.172, 8.71, 6.502], [9.932, 4.291, 11.935], [4.469, 2.518, 11.356], [8.358, 9.813, 6.133], [4.127, 9.036, 6.009], [3.829, 6.07, 5.927], [2.122, 2.226, 5.626], [4.96, 6.63, 11.512], [4.968, 1.117, 10.722], [5.762, 9.239, 5.836], [9.725, 8.825, 9.267], [6.324, 2.968, 17.721], [4.497, 3.306, 18.298], [4.634, 9.653, 16.916], [3.69, 9.438, 22.135], [0.189, 5.557, 23.615], [1.937, 1.601, 23.239], [0.362, 10.216, 16.288], [7.186, 4.194, 22.145], [0.882, 6.851, 16.715], [1.939, 6.854, 23.243], [8.928, 5.604, 21.664], [7.19, 8.002, 23.67], [8.926, 0.353, 21.652], [0.188, 8.0, 23.666], [3.571, 9.554, 19.95], [0.188, 4.191, 22.141], [1.55, 8.806, 17.332], [2.169, 3.072, 18.584], [10.018, 8.359, 15.785], [5.441, 8.324, 21.855], [2.68, 6.9, 19.205], [1.937, 5.603, 21.66], [2.106, 6.69, 14.827], [9.223, 4.056, 15.316], [7.186, 2.749, 23.668], [7.188, 9.44, 22.136], [8.935, 3.078, 21.852], [8.943, 5.233, 19.226], [8.937, 8.324, 21.852], [0.187, 9.439, 22.137], [7.183, 0.307, 23.61], [0.16, 4.358, 20.063], [5.947, 6.152, 19.566], [0.156, 9.482, 19.984], [8.934, 1.603, 23.238], [5.436, 3.077, 21.854], [1.916, 8.65, 19.33], [5.44, 5.606, 21.662], [4.382, 1.233, 18.35], [6.845, 8.3, 15.671], [8.13, 2.16, 17.556], [5.076, 5.318, 18.031], [3.69, 0.304, 23.608], [1.94, 3.074, 21.849], [0.188, 2.747, 23.661], [8.804, 10.473, 19.46], [5.435, 0.354, 21.65], [3.689, 7.998, 23.666], [10.066, 2.334, 16.441], [1.938, 8.324, 21.851], [7.158, 4.51, 20.044], [5.44, 6.853, 23.248], [1.77, 5.06, 17.188], [4.0, 0.92, 16.187], [5.436, 1.6, 23.239], [7.716, 6.756, 18.977], [7.071, 0.431, 18.106], [0.18, 0.306, 23.608], [5.472, 10.017, 18.904], [7.593, 5.42, 15.254], [1.879, 5.058, 19.329], [7.139, 9.51, 20.097], [3.682, 2.999, 16.412], [8.899, 1.909, 19.353], [7.185, 5.557, 23.626], [8.937, 6.854, 23.248], [3.685, 2.746, 23.668], [3.688, 4.19, 22.142], [1.935, 0.351, 21.656], [0.54, 0.057, 14.273], [3.688, 5.556, 23.617], [3.732, 4.304, 20.027], [0.551, 7.904, 13.419], [8.807, 4.225, 17.52], [8.42, 7.206, 15.203], [5.464, 9.437, 14.15], [5.939, 3.288, 13.414], [3.193, 0.312, 14.371], [2.227, 1.346, 19.799], [1.836, 1.503, 12.353], [5.094, 7.639, 16.602], [1.898, 5.002, 13.883], [0.872, 3.676, 14.884], [5.435, 7.96, 18.602], [1.512, 2.998, 16.706], [5.578, 4.922, 15.84], [9.457, 0.032, 17.539], [1.957, 0.968, 16.667], [0.083, 6.532, 18.528], [0.847, 5.114, 12.203]]}, "structure_after_r2SCAN": {"cell_angstrom": [10.5, 10.5, 29.0], "elements": "O O Si O O O O Si O O O Si O O O Si O Si Si O O O O O O O Si O Si Si O O O Si O O Si O Si O Si O O O O Si O O Si O Si O O O O Si O O Si O O Si Si O O Si Si O Si Si O O O Hf O Hf O Hf Hf Hf Hf Hf O O O O O Hf O O O O O O O Hf O Hf O Hf O Hf O O Hf O Hf O Hf O O O Hf O O O O Hf O O O O O Hf O Hf Hf O O O Hf O Hf O O O O Hf O Hf O O O O Ag O Sn Ag O O Ag O Sn Sn O O Sn Ag O O O O", "tags": "011101100111100111110100110110010101000001100110000011000111101100001101111222121222221211121211222122211122121111222122121211211211111122222121111111111111111111", "positions_angstrom": [[8.967, 6.445, 8.373], [9.902, 5.889, 15.456], [0.974, 1.996, 11.047], [5.108, 6.756, 9.921], [9.405, 0.626, 8.259], [8.695, 7.528, 13.025], [9.257, 4.954, 10.529], [9.169, 3.607, 6.504], [5.308, 5.463, 5.545], [6.5, 1.135, 10.811], [7.013, 9.417, 12.213], [7.489, 7.872, 12.026], [3.727, 7.77, 11.843], [7.286, 8.563, 8.136], [1.901, 3.538, 7.786], [1.715, 0.273, 13.412], [8.856, 0.216, 10.963], [2.035, 4.309, 9.173], [9.792, 10.439, 9.666], [2.832, 9.401, 9.853], [4.008, 9.13, 7.625], [3.589, 4.765, 9.344], [6.119, 5.39, 7.978], [0.86, 5.498, 9.046], [1.906, 9.456, 12.385], [5.416, 1.197, 14.974], [3.455, 10.267, 8.621], [7.516, 2.65, 15.339], [3.195, 9.244, 11.417], [6.698, 5.622, 6.426], [3.082, 10.198, 5.463], [0.668, 0.673, 10.134], [2.336, 0.606, 7.797], [7.521, 0.417, 11.822], [7.866, 4.524, 6.079], [10.111, 2.722, 11.48], [9.377, 0.523, 6.632], [7.292, 7.122, 6.07], [1.704, 3.716, 6.183], [3.676, 7.601, 5.33], [1.979, 0.696, 6.202], [4.506, 5.157, 11.914], [6.158, 7.039, 12.412], [3.804, 6.419, 7.51], [4.608, 0.813, 9.144], [4.466, 3.639, 12.498], [7.49, 1.227, 13.205], [8.884, 2.026, 6.179], [8.414, 7.812, 9.047], [9.402, 3.874, 8.089], [4.685, 5.792, 8.701], [0.396, 0.261, 6.054], [1.802, 3.157, 10.277], [4.316, 10.417, 11.656], [2.661, 4.949, 5.62], [9.754, 5.168, 8.994], [0.123, 4.007, 5.821], [8.947, 4.229, 13.206], [6.52, 2.091, 14.211], [3.211, 3.687, 13.491], [7.816, 7.522, 10.502], [7.172, 8.71, 6.502], [9.859, 4.287, 11.904], [4.35, 2.563, 11.27], [8.358, 9.813, 6.133], [4.127, 9.036, 6.009], [3.829, 6.07, 5.927], [2.122, 2.226, 5.626], [4.874, 6.656, 11.519], [4.904, 1.154, 10.721], [5.762, 9.239, 5.836], [9.696, 8.836, 9.331], [6.011, 3.164, 17.541], [4.125, 3.274, 18.145], [4.721, 9.621, 16.915], [3.295, 9.544, 22.018], [-0.206, 5.663, 23.498], [1.542, 1.708, 23.121], [0.018, 10.313, 16.184], [6.791, 4.3, 22.028], [0.706, 6.93, 16.689], [1.544, 6.96, 23.126], [8.533, 5.71, 21.546], [6.795, 8.108, 23.553], [8.531, 0.459, 21.535], [-0.207, 8.106, 23.549], [3.17, 9.648, 19.876], [-0.207, 4.297, 22.023], [1.208, 8.953, 17.281], [1.944, 3.064, 18.602], [10.001, 8.379, 15.552], [5.046, 8.43, 21.737], [1.959, 6.922, 18.792], [1.542, 5.709, 21.543], [1.979, 6.619, 14.895], [9.069, 4.029, 15.216], [6.79, 2.855, 23.55], [6.792, 9.546, 22.018], [8.54, 3.184, 21.734], [8.552, 5.466, 18.974], [8.542, 8.43, 21.734], [-0.208, 9.545, 22.02], [6.787, 0.413, 23.492], [-0.269, 4.546, 19.886], [5.245, 6.016, 19.464], [-0.205, 9.583, 19.852], [8.539, 1.709, 23.12], [5.041, 3.183, 21.737], [1.539, 8.781, 19.225], [5.044, 5.712, 21.544], [4.083, 1.25, 18.285], [7.012, 8.461, 15.595], [7.82, 2.23, 17.475], [4.453, 5.331, 17.747], [3.294, 0.41, 23.491], [1.544, 3.18, 21.731], [-0.207, 2.853, 23.544], [8.457, 10.576, 19.354], [5.04, 0.46, 21.533], [3.293, 8.104, 23.548], [9.814, 2.266, 16.402], [1.543, 8.43, 21.734], [6.746, 4.698, 19.889], [5.044, 6.959, 23.131], [1.228, 4.972, 17.232], [3.783, 0.814, 16.177], [5.041, 1.706, 23.121], [6.918, 6.661, 18.281], [6.7, 0.705, 18.297], [-0.215, 0.412, 23.491], [5.087, 10.158, 19.098], [7.392, 5.466, 15.028], [1.56, 5.019, 19.292], [6.838, 9.479, 19.983], [3.339, 2.905, 16.328], [8.839, 1.989, 19.172], [6.79, 5.663, 23.508], [8.542, 6.96, 23.13], [3.29, 2.852, 23.55], [3.293, 4.296, 22.025], [1.54, 0.457, 21.538], [0.314, 0.175, 14.182], [3.293, 5.662, 23.5], [3.542, 4.552, 19.875], [0.56, 7.75, 13.204], [8.524, 4.269, 17.4], [8.421, 7.188, 15.01], [5.354, 9.48, 14.1], [5.804, 3.245, 13.313], [2.988, 0.193, 14.402], [0.864, 1.344, 19.567], [1.785, 1.514, 12.356], [5.807, 7.801, 17.054], [1.793, 4.948, 13.934], [0.686, 3.607, 14.846], [4.917, 7.995, 18.872], [1.236, 2.937, 16.691], [5.791, 5.236, 16.249], [8.983, -0.049, 17.384], [1.692, 0.926, 16.665], [-0.669, 6.79, 18.206], [0.744, 5.138, 12.249]]}, "run_times": ["melt and quench of 2 cells with the learned potential PET-MAD, 64 runs (162 atoms): 2,588 to 4,811 s each on 4 vCPUs (AMD EPYC, Intel Xeon).", "r²SCAN relaxation, 127 runs (162 atoms): 123 to 1,212 s each on 16 vCPUs (AMD EPYC, Intel Xeon).", "HSE06 single point, 3 runs (162 atoms): 427 to 565 s each on 16 vCPUs (AMD EPYC)."]}